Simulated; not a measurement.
{"formula": "BaSrAgBi", "space_group": "F-43m", "property": "effective masses", "method": {"name": "r²SCAN+rVV10 without spin–orbit coupling or phonons, as the bare bands' conductivity masses, averaged over each edge's carriers at 300 K", "program": "The DFT code and BoltzTraP2 26.3.1", "known_error": "In our tests against HSE06 with spin–orbit coupling, r²SCAN's mean masses were 8% off for the electrons of 12 semiconductors and 13% off for the holes of nine, which were mostly too light."}, "notes": ["The distance to the next band is the least at one k-point, among the states within 0.1 eV of the edge.", "Spin–orbit coupling on its heavy atoms can change the masses markedly.", "Coordinates of k are in the reciprocal axes of the conventional cell."], "caution": "The crystal's structure or ground state is in some doubt; see the notes after the results.", "structure": {"cell": {"a": 8.171}, "sites": [["Ba", "4a", 0, 0, 0], ["Sr", "4b", 0.5, 0.5, 0.5], ["Ag", "4c", 0.25, 0.25, 0.25], ["Bi", "4d", 0.75, 0.75, 0.75]], "relaxed_in": "r²SCAN+rVV10", "starting_structure": "a calculated one from the Alexandria database"}, "values": {"electron_mass_mₑ": 0.14, "electron_density_of_states_mass_mₑ": 0.93, "effective_density_of_conduction_states_at_300_K_per_cm3": 2.3e+19, "conduction_bottom_at": "near k = (0.42, 0, 0)", "distance_to_the_next_conduction_band_eV": 0.79, "hole_mass_mₑ": 0.2, "hole_density_of_states_mass_mₑ": 1.1, "effective_density_of_valence_states_at_300_K_per_cm3": 2.9e+19, "valence_top_at": "near k = (0.4, 0.4, 0.4)", "distance_to_the_next_valence_band_eV": 1.49}, "ground_state": {"method": "r²SCAN+rVV10", "program": "dft", "energy_above_hull_meV_per_atom": 77, "magnetic_order": "none"}, "notes_on_the_results": {"notes": ["The remaining notes are on the crystal's structure and ground state.", "In r²SCAN+rVV10, a gap as narrow as this crystal's is often half the real one, or less."]}, "run_times": {"this_property": ["r²SCAN+rVV10 single point with band energies, 5 runs (4 atoms, 6×6×6 k-mesh): from 7 s (bands at 1 k-point) to 23 s (bands at 258 k-points) on 4 vCPUs (AMD EPYC), summing to 64 s.", "r²SCAN+rVV10 single point with band energies, 2 runs (4 atoms, 6×6×6 k-mesh, bands at 320 k-points): 11 to 17 s each on 16 vCPUs (AMD EPYC).", "BoltzTraP2, band interpolation and Boltzmann transport (4 atoms, 3 bands, 495 irreducible k-points): 12 s on 4 vCPUs (Intel Xeon).", "Together these used 13 vCPU-minutes."]}}